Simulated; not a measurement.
{"formula": "Ba3Rh2Sn4", "space_group": "C2/m", "property": "relaxed structure and formation energy", "method": {"name": "r²SCAN", "program": "dft", "known_error": "On alloys and other crystals with few anions or none in our tests, it missed measured formation enthalpies by 0.05 eV per atom and volumes by 1.5% on average. Its competing phases and elements may have used any of our builds. Put on one zero, their energies agreed within 0.13 meV per atom in nine of ten, but about one magnetic run in fifty ended in another state."}, "notes": ["A learned potential took the relaxation's first steps, and DFT finished it. No distortion of lower symmetry was looked for, except any that an order of spins or orbitals brings, so the crystal may be unstable against one.", "The values with spin–orbit coupling rest on a further run, with no atom moved. All the others leave it out.", "The hull is built from a list of measured and predicted phases of these elements, in the same method. Most of those were relaxed by a learned potential and then loosely by DFT, which in a few left the potential's cell as it was.", "In our tests the cohesive energies of 22 transition metals missed by 0.4 eV per atom on average, and a compound carries its elements' errors in proportion.", "The states at the Fermi level are averaged over about 0.1 eV.", "A label such as Ba1 counts that element's sites, in the structure's order.", "The formation energy is relative to bcc Ba, fcc Rh and grey Sn.", "Our list of phases has no other structure of this formula, so none was compared.", "r²SCAN puts grey tin, the reference for Sn, about 0.1 eV per atom too far below white tin, the metal (against the real difference in Mehl et al., arXiv:2010.07168). So a metal's formation energy can be about 0.1 eV too high for each Sn atom, as our fit to measured intermetallics also finds, with a wide scatter. That changes its energy above the hull only where elemental Sn is a competing phase."], "values": {"formation_energy_eV_per_atom": -0.685, "energy_above_hull_meV_per_atom": 59, "cohesive_energy_eV_per_atom": 4.02, "band_gap_eV": 0.0, "states_at_fermi_level_per_eV_per_atom": 0.54, "unenhanced_sommerfeld_coefficient_mJ_per_K2_per_mol_of_atoms": 1.27, "density_g_per_cm3": 6.69, "volume_Å3_per_atom": 30.12, "magnetic_order": "none", "formation_energy_with_spin_orbit_eV_per_atom": -0.686, "band_gap_with_spin_orbit_eV": 0.0, "states_at_fermi_level_with_spin_orbit_per_eV_per_atom": 0.54, "dimensions_of_bonding": 3, "is_polar": false, "nearest_neighbours_Å": {"Rh–Sn": 2.6, "Ba–Rh": 3.48, "Ba–Sn": 3.6}, "neighbours": {"Ba1": "8 Sn (6 at 3.60 and 2 at 3.84 Å) and 4 Ba at 4.09 Å", "Ba2": "4 Rh (1 at 3.48, 2 at 3.51 and 1 at 3.90 Å), 8 Sn at 3.61 to 3.72 Å and 3 Ba (1 at 3.87 and 2 at 4.09 Å)", "Rh": "4 Sn (1 at 2.60, 2 at 2.63 and 1 at 2.66 Å), 2 Rh at 3.28 Å and 4 Ba (1 at 3.48, 2 at 3.51 and 1 at 3.90 Å)", "Sn1": "3 Rh (1 at 2.60 and 2 at 2.63 Å) and 6 Ba (1 at 3.60, 1 at 3.67 and 4 at 3.72 Å)", "Sn2": "1 Rh at 2.66 Å, 2 Sn at 3.07 Å and 6 Ba at 3.60 to 3.84 Å"}, "lowest_mixture_of_other_formulas": [{"formula": "BaRh2Sn2", "space_group": "I4/mmm", "share_of_atoms": 0.556, "formation_energy_eV_per_atom": -0.663, "structure_is_by_analogy": true}, {"formula": "BaSn", "space_group": "Cmcm", "share_of_atoms": 0.444, "formation_energy_eV_per_atom": -0.846, "structure_is_from": "the Materials Project"}], "energy_above_that_mixture_meV_per_atom": 59}, "structure": {"cell": {"a": 12.7, "b": 4.775, "c": 9.138, "beta": 101.91}, "sites": [["Ba", "2a", 0, 0, 0], ["Ba", "4i", 0.4005, 0, 0.3087], ["Rh", "4i", 0.2863, 0, 0.6236], ["Sn", "4i", 0.1292, 0, 0.3902], ["Sn", "4i", 0.2834, 0, 0.9141]], "relaxed_in": "r²SCAN", "before_relaxation": {"source": "a calculated one from the Alexandria database", "space_group": "C2/m", "cell": {"a": 12.69, "b": 4.802, "c": 9.202, "beta": 101.68}, "sites": [["Ba", "2a", 0, 0, 0], ["Ba", "4i", 0.3992, 0, 0.307], ["Rh", "4i", 0.2877, 0, 0.6225], ["Sn", "4i", 0.1255, 0, 0.3922], ["Sn", "4i", 0.2845, 0, 0.9135]]}}, "notes_on_the_results": {"notes": ["No lower state came from starting with parallel or opposed spins."]}, "run_times": {"relaxation_and_ground_state": ["The learned potential PET-MAD, first guess at the structure, which DFT may not use (9 atoms): 19 s on 4 vCPUs (AMD EPYC).", "r²SCAN single point, 3 runs (9 atoms): from 10 s (120 k-points, light settings) to 15 s (144 k-points, light settings) on 4 vCPUs (AMD EPYC), summing to 37 s.", "r²SCAN single point, 8 runs: from 8 s (9 atoms, 120 k-points, spin-polarised, light settings) to 19 s (18 atoms, 72 k-points, spin-polarised, light settings) on 16 vCPUs (AMD EPYC), summing to 1.7 min.", "r²SCAN relaxation (9 atoms, 162 k-points, 5 steps): 14 s on 16 vCPUs (AMD EPYC).", "r²SCAN single point with band energies (9 atoms, 192 k-points, bands at 234 k-points): 15 s on 16 vCPUs (AMD EPYC).", "r²SCAN single point with density of states (9 atoms, 72 k-points, 576-point k-mesh for the density of states): 9 s on 16 vCPUs (AMD EPYC).", "r²SCAN+SOC single point with density of states (9 atoms, 72 k-points, 576-point k-mesh for the density of states): 38 s on 16 vCPUs (AMD EPYC).", "Together these used 51 vCPU-minutes."]}}